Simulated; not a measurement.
{"formula": "HgSnSe", "space_group": "Cmme", "property": "surface energy and work function", "of": {"face": "(1 1 1)", "termination": "half a plane of Hg, with Sn at 0.33 Å beneath it as cut"}, "method": {"name": "r²SCAN+rVV10 on a slab", "program": "dft", "known_error": "In our r²SCAN tests, work functions were 0.2 eV too low on average and up to 0.7 (37 faces of 16 crystals), and five elements' mean surface energies within 21% of measurement; compounds' are untested."}, "notes": ["The surface stress is rough: in our test on one face of a metal, it went from 0.8 to 1.9 N/m with the mesh and the thickness.", "The cut leaves half of one plane on each side, and a face that ends in a whole plane can have very different values.", "The cut breaks 9.6 Sn–Se (2.96 to 3.01 Å), 7.2 Hg–Sn (3.36 Å) and 4.8 Hg–Hg (2.96 to 3.01 Å) bonds per nm², for the two new faces together.", "The slab is bare and stoichiometric. A learned potential (PET-OMat) chose its cut and starting positions, from which r²SCAN+rVV10 relaxed it, with its middle held. A reconstruction may have been missed, and no other thickness was tried.", "The values leave out spin–orbit coupling."], "caution": "Some of these results are doubtful; see the notes after them.", "values": {"surface_energy_J_per_m2": 0.45, "work_function_eV": 4.04, "tensile_surface_stress_averaged_over_directions_N_per_m": 0.1, "outer_atoms_move_out_from_slab_middle_A": {"Hg": 0.0}}, "structure": {"cell": {"a": 5.913, "b": 6.014, "c": 8.958}, "sites": [["Hg", "4c", 0, 0, 0], ["Sn", "4g", 0, 0.25, 0.3358], ["Se", "4g", 0, 0.25, 0.6445]], "relaxed_in": "r²SCAN+rVV10", "starting_structure": "a calculated one from the Alexandria database", "slab": {"atoms": 48, "thickness_A": 15.3, "surface_cell": {"a": 4.22, "b": 19.8, "gamma": 89.6}}}, "ground_state": {"method": "r²SCAN+rVV10", "program": "dft", "energy_above_hull_meV_per_atom": 43, "magnetic_order": "none"}, "notes_on_the_results": {"notes": ["Relaxed in a learned potential, the crystal itself gains a little by distorting, which may have lowered this surface energy by up to 0.02 J/m².", "Another cut of this face gives 0.45 J/m², as the mean of its two sides.", "The remaining notes are on the crystal's structure and ground state.", "The crystal's relaxation began in space group C2/m with 6 atoms in the primitive cell, and ended within 0.03 Å of the higher symmetry of space group Cmme."]}, "run_times": {"this_property": ["The learned potential PET-OMat, first guess at the structure, which DFT may not use (6 atoms): 15 s on 4 vCPUs (AMD EPYC).", "The learned potential PET-OMat, screening and relaxations of candidate slabs, 4 runs (at most 112 atoms): from 66 s (1 face) to 4.9 min (13 faces) on 16 vCPUs, summing to 9.2 min.", "r²SCAN+rVV10 relaxation in a fixed cell, 6 runs (cell with vacuum): from 1.8 min (30 atoms, 35 k-points, 7 steps) to 6.1 min (48 atoms, 27 k-points, 13 steps) on 16 vCPUs (AMD EPYC), summing to 23 min.", "r²SCAN+rVV10 single point, 11 runs: from 27 s (6 atoms, 1,326 k-points) to 3.8 min (48 atoms, 49 k-points, cell with vacuum) on 16 vCPUs (AMD EPYC), summing to 17 min.", "Together these used 13 vCPU-hours.", "These runs were for 6 cuts of its faces together."]}}